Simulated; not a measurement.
{"subject": "Segregation of H to the coincidence interface of Ir(111) with Ti-terminated TiN(111)", "series": ["Guests at the coincidence interface of Ir(111) with Ti-terminated TiN(111), in which the guest changes", "H at the interfaces of Ir (fcc), in which the other material or the faces that meet changes"], "method": "Plane-wave PAW r²SCAN, at a cutoff of 570 eV, with no spin–orbit coupling, zero-point energy or entropy. The periodic cell has 187 sites and one guest for every 1.02 nm² of the interface, 10.9 Å from its images. Its size is fixed, and its second interface, whose atoms are held, is 13.4 Å away across the Ir. The learned potential PET-MAD proposed forms at the interface from 72 starts. r²SCAN relaxed 7 of those forms, mostly the likeliest to be lowest. The perfect crystal, in a cell of 108 sites, was searched likewise. The starts had the guest both on sites and in holes, and an atom that it replaces goes to the perfect crystal. A guest beside a vacancy wasn't tried, and a large one may lie lower there. Nor was it tried on the sites of the TiN or inside that, where it may lie lower. Relaxations ran to 0.015 eV/Å, looser than the program's default, on 4 k-points with a Gaussian smearing of 0.25 eV. Each energy is a single point on 25 k-points, at a smearing of 0.15 eV, with a search for lower electronic states, extrapolated to no smearing. In those the program solves a few k-points and interpolates to the rest, which isn't its default, and the search's trials take a coarser mesh. The other cells' meshes are about as dense. The other methods are such single points on r²SCAN's lowest structures, scaled to their own volume of Ir: PBEsol (480 eV, lengths × 0.9959) and RPBE (480 eV, lengths × 1.011). Neighbours are an element's atoms up to 1.25 times as far as its nearest. A segregation energy is a form's energy less that of the guest's lowest form in the perfect crystal, so a negative one means that the interface binds it. Whether the guest would dissolve or precipitate isn't tested.", "known_errors": "In our tests on 6 cases at interfaces, twice the area moved the lowest segregation energy by 0.04 eV on average (8% of the mean size, and at most 0.11 eV), and the change in the work of separation by 0.07 eV on average (8% of the mean size, and at most 0.18 eV). Harder searches on other potentials found a form over 0.05 eV lower, in the bulk or at the interface, in none of 20 random cases, and on the faces in 4 of 20. None of those tests had a compound wire or SiO2. ", "lab_check": "Too few measurements could be compared to pass or fail our segregation energies at interfaces. Against the only one, a loosely measured enthalpy at Al's interface with Al₂O₃, r²SCAN bound the guest too weakly, by 57% of the measured size.", "clean_interface": {"method": "r²SCAN", "surface_cells_of_wire_and_partner": [16, 13], "angle_between_their_shortest_lattice_vectors_deg": 13.9, "wire_strain_percent": 0, "partner_principal_strains_percent": [0.8, 0.8], "wire_thickness_A": 13.4, "partner_thickness_A": 9.4, "wire_atoms_in_a_full_layer": 16, "wire_atoms_added_at_the_interface": 0, "wires_outer_layers": [{"atoms": 16, "spacing_from_the_partners_first_layer_A": 2.2}], "pairs_across_the_interface": {"Ir-N": {"shortest_A": 3.36}, "Ir-Ti": {"shortest_A": 2.41, "within_3.61_A": {"pairs_per_nm2": 46.9, "mean_A": 2.88}}}, "work_of_separation_J_m2": 5.85, "work_of_parting_one_layer_within_the_wire_J_m2": 3.65, "found_by": "learned potentials' searches over translations and the number of the wire's atoms, with the lowest forms relaxed in r²SCAN. The orientation and termination were chosen, and the interface was kept sharp."}, "in_the_perfect_crystal": [{"form": "interstitial", "r²SCAN": {"nearest_site_of_the_clean_cell_A": 1.92, "guest_to_neighbours_A": {"Ir": [1.96, 1.96, 1.97, 1.97, 1.97, 1.97]}, "guest_Voronoi_volume_A3": 7.6, "largest_move_of_the_host_A": 0.05, "guest_Bader_charge_e": -0.02}}, {"form": "interstitial", "r²SCAN": {"nearest_site_of_the_clean_cell_A": 1.66, "guest_to_neighbours_A": {"Ir": [1.77, 1.77, 1.77, 1.77]}, "guest_Voronoi_volume_A3": 8.7, "largest_move_of_the_host_A": 0.1, "guest_Bader_charge_e": -0.19, "above_the_lowest_eV": 0.16}}], "at_the_interface": [{"form": "interstitial, 0.2 Å from the plane, towards the TiN", "such_places_per_nm2": 2.93, "r²SCAN": {"nearest_site_of_the_clean_cell_A": 1.71, "guest_to_neighbours_A": {"Ir": [1.76], "Ti": [1.91, 1.94, 2.05]}, "guest_Voronoi_volume_A3": 8.8, "largest_move_of_the_host_A": 0.08, "guest_Bader_charge_e": -0.43, "segregation_energy_eV": -0.81}}, {"form": "interstitial, 0.5 Å from the plane, towards the TiN", "such_places_per_nm2": 2.93, "r²SCAN": {"nearest_site_of_the_clean_cell_A": 1.53, "guest_to_neighbours_A": {"Ir": [1.68], "Ti": [1.86, 1.88, 1.93]}, "guest_Voronoi_volume_A3": 8.7, "largest_move_of_the_host_A": 0.15, "guest_Bader_charge_e": -0.48, "segregation_energy_eV": -0.8}}, {"form": "interstitial, 0.4 Å from the plane, towards the TiN", "such_places_per_nm2": 2.93, "r²SCAN": {"nearest_site_of_the_clean_cell_A": 1.6, "guest_to_neighbours_A": {"Ir": [1.72], "Ti": [1.87, 1.92, 1.96]}, "guest_Voronoi_volume_A3": 8.9, "largest_move_of_the_host_A": 0.12, "guest_Bader_charge_e": -0.46, "segregation_energy_eV": -0.8}}, {"form": "interstitial, 0.2 Å from the plane, towards the TiN", "such_places_per_nm2": 2.93, "r²SCAN": {"nearest_site_of_the_clean_cell_A": 1.72, "guest_to_neighbours_A": {"Ir": [1.78], "Ti": [1.92, 1.94, 2.01]}, "guest_Voronoi_volume_A3": 8.3, "largest_move_of_the_host_A": 0.08, "guest_Bader_charge_e": -0.42, "segregation_energy_eV": -0.78}}, {"form": "interstitial, 0.4 Å from the plane, towards the TiN", "such_places_per_nm2": 0.98, "r²SCAN": {"nearest_site_of_the_clean_cell_A": 1.94, "guest_to_neighbours_A": {"Ti": [1.9, 1.9, 1.91], "Ir": [2.26, 2.29, 2.3], "N": [2.54, 2.54, 2.55]}, "guest_Voronoi_volume_A3": 9.2, "largest_move_of_the_host_A": 0.07, "guest_Bader_charge_e": -0.48, "segregation_energy_eV": -0.75}}, {"form": "interstitial, 0.2 Å from the plane", "such_places_per_nm2": 2.93, "r²SCAN": {"nearest_site_of_the_clean_cell_A": 1.72, "guest_to_neighbours_A": {"Ir": [1.77, 1.81, 1.97], "Ti": [2.13, 2.14, 2.37]}, "guest_Voronoi_volume_A3": 8.1, "largest_move_of_the_host_A": 0.06, "guest_Bader_charge_e": -0.19, "segregation_energy_eV": -0.57}}], "lowest_form": {"segregation_energy_eV": {"r²SCAN": -0.81, "PBEsol": -0.76, "RPBE": -0.72}, "agreement": "The methods agree on the sign. In r²SCAN, PBEsol and RPBE the interface binds the guest. They span 0.09 eV, or 11% of the largest."}, "cohesion": {"method": "The cell is parted between its two materials by 13 Å of vacuum, with a dipole correction, and relaxed. The change in the work of separation is the guest's energy on the faces less that in its lowest form at the interface (Rice and Wang's measure), so a positive one strengthens it and a negative one embrittles it. This is ideal brittle parting, with no plasticity, and it matters only as far as the guest gathers there. r²SCAN relaxed 5 of the potential's forms on the faces. The two materials stay joined at the cell's second interface.", "lab_check": "This sort missed its lab check, of the sign of a guest's effect on adhesion. With the guest in the lowest form that counted on either face, r²SCAN (in some cases r²SCAN+rVV10) had the right sign in 12 of 13 cases where it lowers a measured adhesion, and in 6 of 11 where it raises one (3 of 11 before we found values on oxides' faces unsound, and stopped counting them). With the guest kept on the wire's face those were 9 of 13 and 9 of 11. Most of the measurements are loose, and a bare face can be far more reactive than a real one.", "doubts": ["Some of these results are doubtful; see the notes after them."], "with_the_guest_on_the_face_of_the_wire": {"form": "added, 1.7 Å beyond the outermost plane of the face of Ir", "r²SCAN": {"guest_to_neighbours_A": {"Ir": [1.58]}, "largest_move_of_the_host_A": 0.1, "guest_Bader_charge_e": -0.06, "change_in_work_function_eV": -0.01, "segregation_energy_eV": -1.63}, "change_in_work_of_separation_eV_per_guest": {"r²SCAN": -0.83, "PBEsol": -0.68, "RPBE": -0.77}, "at_this_coverage": {"r²SCAN": {"J_m2": -0.13, "percent_of_the_clean_work": -2.2}}, "agreement": "The methods agree on the sign. In r²SCAN, PBEsol and RPBE it lowers the work of this parting, which isn't the easiest. They span 0.15 eV, or 18% of the largest."}, "with_the_guest_on_the_face_of_the_other_material": {"form": "added, 1.0 Å beyond the outermost plane of the face of TiN", "r²SCAN": {"guest_to_neighbours_A": {"Ti": [1.98, 1.98, 1.99], "N": [2.71, 2.72, 2.72]}, "largest_move_of_the_host_A": 0.02, "guest_Bader_charge_e": -0.73, "change_in_work_function_eV": -0.02, "segregation_energy_eV": -2.41}, "change_in_work_of_separation_eV_per_guest": {"r²SCAN": -1.61, "PBEsol": -1.48, "RPBE": -1.54}, "at_this_coverage": {"r²SCAN": {"J_m2": -0.25, "percent_of_the_clean_work": -4.3}}, "agreement": "The methods agree on the sign. In r²SCAN, PBEsol and RPBE it lowers the work of separation of the interface. They span 0.13 eV, or 8% of the largest."}, "notes_on_the_results": {"doubts": ["In r²SCAN, PBEsol and RPBE, on the faces, the cell without the guest is magnetic, and the guest can change its moments.", "The clean Ir parts more easily within itself, so this isn't where the joint would break, and its own atoms may also gain by staying on the other face."]}}, "structure": {"about": "The lowest form at the interface, relaxed in r²SCAN, in Å, from the guest outwards. The interface is normal to z.", "cell": [[10.875, 0.0, 0.0], [-5.437, 9.418, 0.0], [5.437, -3.139, 22.777]], "atoms": "H 0.00 0.00 0.00; Ir 0.51 -0.93 -1.41; Ti 1.65 -0.39 0.88; Ti -1.28 -1.16 0.87; Ti -0.40 1.82 0.87; Ir -0.88 1.46 -1.50; N 0.38 -1.64 2.03; N -1.71 0.56 1.98; N 1.20 1.29 2.04; Ir 1.87 1.43 -1.35; Ir -2.27 -0.87 -1.35; Ti -0.07 0.06 3.22; Ti 0.70 -3.33 0.85; Ir -0.84 -3.22 -1.27; Ir 3.27 -0.88 -1.29; Ti 2.47 2.51 0.84; Ti -3.41 0.89 0.85; Ir -0.85 -0.13 -3.65; N 3.27 -0.91 2.07; N -2.57 -2.35 2.02; Ir 1.98 -3.25 -1.32; Ir 0.58 3.75 -1.35; Ir 1.91 -0.12 -3.62; N -0.96 3.48 1.97; Ir -3.54 1.55 -1.46; Ir 0.55 2.21 -3.64; Ti 2.02 -2.12 3.22; Ti 2.84 0.79 3.22; Ir 0.56 -2.45 -3.61; Ti -0.91 -2.85 3.23; Ti 0.75 2.98 3.21; Ti -3.00 -0.67 3.22; Ti -2.18 2.24 3.17; Ti 3.63 -2.57 0.85; Ir -2.11 3.81 -1.48; Ti 4.52 0.25 0.85; Ti -2.17 -4.04 0.87; N 1.59 -0.42 4.47; N -1.32 -1.14 4.45; N -0.50 1.76 4.43; Ir -2.18 2.26 -3.69; Ti -2.72 3.96 0.85; Ir -2.20 -2.45 -3.60; N 2.41 -3.79 2.03; N 4.08 1.96 2.04; Ir -3.53 -3.27 -1.29; N -0.51 -4.56 2.01; N 1.99 4.19 2.01; N -3.86 2.66 1.97; Ir -3.57 -0.07 -3.63; N -4.69 -0.21 2.03; Ir -4.92 -0.81 -1.33; Ir 3.26 2.25 -3.61; Ir 3.29 -2.44 -3.61; N 0.76 -3.33 4.46; N 2.41 2.48 4.46; N -3.42 1.03 4.43; Ir 4.61 -0.09 -3.61; Ir 4.69 -3.25 -1.33; Ir 0.54 0.66 -5.84; Ir -0.77 4.62 -3.64; Ti 0.34 -1.64 5.69; Ti 1.16 1.27 5.70; Ti -1.75 0.55 5.69; Ti 4.94 -1.38 3.22; Ti 1.16 -5.02 3.21; Ti 3.67 3.68 3.23; Ir -0.82 -1.69 -5.83; Ir 1.92 4.59 -3.60; Ti -5.11 1.50 3.21; Ir -2.18 0.68 -5.85; N 3.69 -2.59 4.47; Ir 1.91 -1.68 -5.83; N 4.51 0.31 4.47; Ir -4.85 3.91 -1.34; N -2.17 -4.04 4.45; Ti -5.56 3.14 0.85; N -2.60 3.92 4.43; N 5.33 -3.05 2.04; Ir -4.92 2.29 -3.64; Ir -6.27 1.54 -1.33; Ir -0.80 3.04 -5.85; Ti -2.58 -2.34 5.67; Ti 3.26 -0.90 5.74; Ir 3.26 0.68 -5.83; Ti -0.92 3.45 5.68; Ti 4.09 -4.27 3.20; Ir 1.91 3.04 -5.83; Ir -3.50 4.64 -3.64; N -0.11 0.06 6.88; Ti 6.62 -1.92 0.84; Ir -3.54 -1.67 -5.83; Ti 2.44 -3.81 5.70; Ti -0.50 -4.54 5.68; Ti 4.09 2.01 5.69; Ti -3.85 2.71 5.69; Ir 5.98 -2.44 -3.60; Ti 5.74 -4.71 0.86; Ir -3.54 3.05 -5.85; N 2.79 0.78 6.93; N 0.72 2.97 6.87; N -2.99 -0.62 6.87; N -0.90 -2.85 6.90; N -2.17 2.24 6.84; N 2.05 -2.14 6.93; Ir 4.63 -1.66 -5.83; Ir -4.91 0.70 -5.83; N -5.53 3.19 4.45; Ir 0.56 5.40 -5.83; Ir 0.54 -0.89 -8.05; N 6.62 -1.85 4.46; Ti 1.49 -0.50 8.05; Ir -0.81 1.45 -8.04; Ir -2.16 5.40 -5.83; Ti -0.55 1.73 8.05; Ti -1.37 -1.18 8.06; Ir -2.19 -0.90 -8.04; Ir 1.92 1.45 -8.05; Ti 5.37 -3.06 5.69; Ti 6.19 -0.16 5.70; Ti 7.03 -3.54 3.23; Ir -6.24 4.63 -3.60; N 1.19 -5.04 6.87; Ir -7.58 3.85 -1.29; N 4.95 -1.32 6.93; N 3.65 3.69 6.90; N 5.77 -4.75 4.45; N -5.10 1.54 6.88; Ir -0.82 -3.24 -8.05; Ir 3.26 -0.89 -8.05; Ti 2.36 2.49 8.05; Ti 0.78 -3.37 8.05; Ti -3.43 1.09 8.05; Ir 1.91 -3.23 -8.05; Ir -3.55 1.47 -8.04; Ir 0.56 3.81 -8.05; Ir -6.26 3.05 -5.83; N 4.12 -4.29 6.88; Ir -2.17 3.83 -8.04; Ti 4.49 0.45 8.05; Ti 3.81 -2.63 8.05; Ir -4.89 5.40 -5.83; Ir -3.54 -3.25 -8.05; Ir -4.91 -0.89 -8.04; Ir 4.63 -3.24 -8.05; Ir -4.89 3.84 -8.05; Ti 2.89 -5.51 8.05; Ir -0.76 -0.06 10.24; Ir -0.85 -0.13 -10.24; Ir -6.25 1.47 -8.05; Ti -5.54 3.26 8.06; Ir 1.89 -0.13 -10.28; N 7.04 -3.52 6.90; Ir 0.57 2.21 -10.24; Ir 0.59 2.28 10.23; Ir 0.50 -2.38 10.25; Ir 1.96 -0.06 10.37; Ir 0.53 -2.46 -10.28; Ti 6.65 -1.81 8.05; Ir -2.17 2.24 10.20; Ir -2.17 2.25 -10.20; Ir -2.20 -2.48 10.19; Ti 7.43 -5.24 5.68; Ir -2.20 -2.47 -10.26; Ir -3.52 -0.17 10.23; Ir -3.58 -0.11 -10.24; Ir -7.61 5.39 -5.83; Ir 3.35 2.24 10.25; Ti 5.82 -4.77 8.06; Ir 3.29 -2.46 -10.28; Ir 3.19 -2.44 10.37; Ir -0.77 4.58 -10.24; Ir -0.81 -4.79 10.19; Ir 4.63 -0.19 10.37; Ir 1.84 -4.80 10.23; Ir -4.87 2.17 10.24; Ir -4.90 2.29 -10.24; Ir -4.89 -2.47 -10.28; Ir -7.60 3.82 -8.06; Ir -3.51 4.64 -10.24; Ir -6.27 -0.09 -10.28; Ir 5.93 -2.54 10.25; Ir 4.55 -4.81 10.24; Ti 8.70 -4.04 8.04; Ir -6.25 4.63 -10.27; Ir -7.60 2.26 -10.27; Ir 7.37 -4.84 10.19; Ir -8.95 4.59 -10.26"}, "run_times": ["relaxations with the learned potential PET-MAD, which propose the guest's sites, 3 runs (108 to 187 atoms): 155 to 567 s each on 16 vCPUs (AMD EPYC, Intel Xeon).", "r²SCAN relaxation, 4 runs (108 to 109 atoms): 135 to 342 s each on 8 vCPUs (AMD EPYC).", "r²SCAN single point, with a search for lower electronic states, in the DFT code (108 atoms): 302 s on 16 vCPUs (AMD EPYC).", "r²SCAN single point, with a search for lower electronic states, in the DFT code, 3 runs (109 to 187 atoms): 42 to 178 s each on one H100.", "PBEsol stresses of the perfect crystal, for its lattice, in the DFT code (1 atoms): 5 s on 16 vCPUs (AMD EPYC).", "PBEsol single point, with a search for lower electronic states, in the DFT code, 7 runs (108 to 188 atoms): 21 to 77 s each on one H200.", "RPBE stresses of the perfect crystal, for its lattice, in the DFT code (1 atoms): 5 s on 16 vCPUs (AMD EPYC).", "RPBE single point, with a search for lower electronic states, in the DFT code (109 atoms): 26 s on one H100.", "RPBE single point, with a search for lower electronic states, in the DFT code, 6 runs (108 to 188 atoms): 22 to 76 s each on one H200.", "r²SCAN relaxation, 13 runs (187 to 188 atoms): 14 to 61 s each on one H200.", "r²SCAN relaxation, 2 runs (188 atoms): 16 to 24 s each on one H100.", "r²SCAN relaxation (188 atoms): 421 s on 16 vCPUs (AMD EPYC).", "r²SCAN single point, with a search for lower electronic states, in the DFT code, 9 runs (187 to 188 atoms): 82 to 133 s each on one H200."]}